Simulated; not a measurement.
{"formula": "Ba4Ir3TaO12", "space_group": "R-3m", "property": "surface energy and band edges", "of": {"face": "(1 0 -1 4)", "termination": "half a plane of Ba2O2, with Ir at 0.57 Å beneath it as cut"}, "method": {"name": "r²SCAN on a slab, with HSE06 for the band edges that are marked so", "program": "dft", "known_error": "In our tests on ten faces, ionisation energies were on average 0.4 eV off in HSE06 and 0.8 in r²SCAN, and up to 1.1 and 1.7 too low (MgO), and seven faces' affinities 0.3 and 0.4 eV off on average, and up to 0.9 and 1.2; the surface energy is untested."}, "notes": ["The band edges given are the crystal's own.", "The surface stress is rough: in our test on one face of a metal, it went from 0.8 to 1.9 N/m with the mesh and the thickness.", "The cut leaves half of one plane on each side, and a face that ends in a whole plane can have very different values.", "The cut breaks 29.7 Ba–O (2.77 to 3.05 Å) and 5.9 Ir–O (2.05 Å) bonds per nm², for the two new faces together.", "The slab is bare and stoichiometric. A learned potential (PET-OMat) chose its cut and starting positions, from which r²SCAN relaxed it, with its middle held. A reconstruction may have been missed.", "The values leave out spin–orbit coupling."], "caution": "Some of these results are doubtful; see the notes after them.", "structure": {"cell": {"a": 5.784, "c": 28.613}, "sites": [["Ba", "6c", 0, 0, 0.2145], ["Ba", "6c", 0, 0, 0.3706], ["Ir", "3a", 0, 0, 0], ["Ir", "6c", 0, 0, 0.0877], ["Ta", "3b", 0, 0, 0.5], ["O", "18h", 0.1598, 0.8402, 0.9563], ["O", "18h", 0.1632, 0.8368, 0.5394]], "relaxed_in": "r²SCAN", "starting_structure": "a guess, made by putting other elements into another crystal's structure, and relaxing or resizing it with learned potentials", "slab": {"atoms": 100, "thickness_A": 20.5, "surface_cell": {"a": 5.78, "b": 11.64, "gamma": 90.0}}}, "values": {"surface_energy_J_per_m2": 1.51, "ionisation_energy_eV": 3.55, "electron_affinity_eV": 3.19, "ionisation_energy_hse06_eV": 3.85, "electron_affinity_hse06_eV": 2.56, "work_function_eV": 3.52, "gap_at_face_eV": 0.0, "tensile_surface_stress_averaged_over_directions_N_per_m": 0.2, "outer_atoms_move_out_from_slab_middle_A": {"Ba": -0.12, "O": 0.09}}, "ground_state": {"method": "r²SCAN", "program": "dft", "energy_above_hull_meV_per_atom": 0, "magnetic_order": "none"}, "notes_on_the_results": {"notes": ["The face has states of its own at the Fermi level. Moments or a larger reconstruction could open a gap and lower the energy.", "The band edges in HSE06 rest on its gap for the crystal, of 1.29 eV. In our tests on eight semiconductors of Ru or Ir, HSE06's gaps were 0.3 eV wider than measured on average, and r²SCAN's were the nearer in six.", "HSE06 was run on a mesh that is coarse for a slab with no gap, so its band edges are less sure.", "HSE06 changes the step in potential across the face by 0.6 eV, far more than usual, so its band edges are less sure.", "Another cut of this face gives 1.49 J/m².", "The remaining notes are on the crystal's structure and ground state.", "In r²SCAN, a gap as narrow as this crystal's is often half the real one, or less."]}, "run_times": {"this_property": ["The learned potential PET-OMat, first guess at the structure, which DFT may not use (20 atoms): 11 s on 4 vCPUs (AMD EPYC).", "The learned potential PET-OMat, screening and relaxations of candidate slabs, 4 runs: from 2.6 min (at most 200 atoms, 1 face) to 6.9 min (at most 128 atoms, 13 faces) on 16 vCPUs, summing to 19 min.", "r²SCAN relaxation in a fixed cell, 10 runs (cell with vacuum): from 68 s (60 atoms, 16 k-points, 11 steps) to 8.8 min (100 atoms, 28 k-points, 7 steps) on 16 vCPUs, summing to 29 min.", "r²SCAN single point, 19 runs: from 20 s (60 atoms, 6 k-points, cell with vacuum) to 12 min (100 atoms, 60 k-points, cell with vacuum) on 16 vCPUs, summing to 47 min.", "r²SCAN single point, 3 runs (20 atoms): from 35 s (120 k-points) to 54 s (135 k-points) on 4 vCPUs (Intel Xeon), summing to 2.1 min.", "r²SCAN single point (200 atoms, 30 k-points, cell with vacuum): 8.0 min on 32 vCPUs (Intel Xeon).", "r²SCAN single point with band energies, 2 runs (100 atoms, 15 k-points, bands at 18 k-points, cell with vacuum): 1.8 to 3.1 min each on 16 vCPUs (Intel Xeon).", "r²SCAN single point with band energies (20 atoms, 64 k-points, bands at 1 k-point): 12 s on 4 vCPUs (Intel Xeon).", "HSE06 single point, 5 runs: from 33 s (20 atoms, 64 k-points) to 7.1 min (60 atoms, 8 k-points, cell with vacuum) on 16 vCPUs, summing to 18 min.", "Together these used 36 vCPU-hours.", "These runs were for 5 cuts of its faces together."]}}